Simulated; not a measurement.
{"formula": "Cu2SbSe3", "space_group": "C2/m", "property": "orbital make-up of the electronic states", "method": {"name": "r²SCAN+rVV10, with Löwdin's projections of the states", "program": "our DFT code", "known_error": "In our tests on 61 crystals, our DFT code and VASP agreed within 0.05 eV on a centre and 1 point on a share nine times in ten, but another choice of orbitals often changes a share by 10 to 60% of itself, and typically moves a centre by 0.1 eV, or by 0.3 for an early metal's d and 0.7 for a metal's p."}, "notes": ["Our DFT code projects the states on free atoms' orbitals, made orthogonal by Löwdin's method, and our own script averages over energy, so counts and shares are approximate.", "A shell's centre is the mean energy of the middle 80% of its filled states, over all its element's atoms, and its marks are the means around their 10% and 90% points. Its count includes its share of the bonds, so a formally empty shell has one too.", "Energies are from the Fermi level, and states are counted down to −12 eV, or −17 for Sb 5s, Sb 5p and Se 4p. A shell may have gaps between its marks, so its centre is a mean and needn't be a level. Weight in a distant band can pull a mark far out, and the centre too.", "Densities of states are of both spins, and are converged to about 5%, except beside narrow peaks and in dips. Those at the Fermi level are averaged over about 0.1 eV, so beside a steep edge they take in its tail.", "The rest of the states lies in shells that aren't named, such as most elements' outer s, or in no orbital, as between the atoms. Most metals' empty p shells aren't projected on, so their neighbours' counts and shares take in part of that weight.", "These states are calculated without spin–orbit coupling, which would split Sb 5p and Se 4p."], "structure": {"cell": {"a": 21.243, "b": 3.931, "c": 6.81, "beta": 104.59}, "sites": [["Cu", "4i", 0.0445, 0, 0.1566], ["Cu", "4i", 0.2828, 0, 0.598], ["Sb", "4i", 0.3569, 0, 1.0144], ["Se", "4i", 0.0611, 0, 0.7845], ["Se", "4i", 0.246, 0, 0.232], ["Se", "4i", 0.4033, 0, 0.6811]], "relaxed_in": "r²SCAN+rVV10", "starting_structure": "a calculated one from the Alexandria database"}, "values": {"filled_shells": {"Cu 3d": {"electrons_per_atom": 9.7, "centre_eV": -2.38, "lower_mark_eV": -3.8, "upper_mark_eV": -1.0}, "Sb 5s": {"electrons_per_atom": 1.9, "centre_eV": -8.71, "lower_mark_eV": -13.0, "upper_mark_eV": -1.7}, "Sb 5p": {"electrons_per_atom": 2.5, "centre_eV": null, "lower_mark_eV": null, "upper_mark_eV": -1.4}, "Se 4p": {"electrons_per_atom": 4.6, "centre_eV": -3.11, "lower_mark_eV": -5.6, "upper_mark_eV": -0.5}}, "states_at_the_fermi_level_per_eV_per_atom": 0.55, "mean_states_per_eV_per_atom_in_ranges_from_the_fermi_level": {"−1.5 to 0 eV": 0.89, "−0.3 to 0 eV": 0.75, "0 to 0.3 eV": 0.45, "0 to 1.5 eV": 0.11}, "shares_at_the_fermi_level_percent": {"Se 4p": 60, "Cu 3d": 29, "Sb 5s": 5, "Sb 5p": 3, "the rest": 4}, "states_at_the_fermi_level_per_eV_per_atom_of_its_element": {"Cu 3d": 0.48, "Sb 5s": 0.16, "Sb 5p": 0.084, "Se 4p": 0.65}}, "ground_state": {"method": "r²SCAN+rVV10", "program": "our DFT code", "energy_above_hull_meV_per_atom": 91, "magnetic_order": "none"}, "notes_on_the_results": {"notes": ["Part of Sb 5p lies far down, among the s bands, which pull its lower mark down to −11.2 eV, and can pull its centre too, which comes out at −4.51 eV, so neither is given as a value.", "Within 1.5 eV of the Fermi level the density of states, per eV and atom and averaged over about 0.1 eV, is highest (1.04) at −1.10 eV. Unaveraged, it is under 0.002, as in a gap or a very light band, from about +0.48 to +1.38 eV."]}, "run_times": {"this_property": ["Our DFT code, r²SCAN+rVV10 single point with density of states (12 atoms, 486 k-points, 2,890-point k-mesh for the density of states): 96 s on 16 vCPUs (AMD EPYC)."]}}